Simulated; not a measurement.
{"material": "bilayer Sn₃As₂Te₆", "family": "van der Waals bilayers", "design": {"layer": "Sn3As2Te6"}, "method": "The DFT code. r²SCAN+rVV10 with PAW at 500 eV (700 eV for the lattice) and 0.1 eV of Gaussian smearing, on two layers in about 14 Å or more of vacuum. The lattice and atoms are relaxed, and again with the layers pressed up to 1.2 Å closer, and the lower minimum is kept. Then one layer is moved in steps of 0.1 to 0.25 Å, and the planes of atoms are nudged. Band gaps are found on a k-mesh, where any spin–orbit shift is r²SCAN's, and any shift to HSE06 is interpolated from a mesh that may be coarser.", "check_against_measurements": {"summary": "Against the shear modes of few-layer graphene, hBN and 18 stacks of chalcogenides, measured by Raman scattering or pump and probe, the mean shear stiffness was 38% off in a change between two of them, and it met the check's bar only without Bi₂Te₃ (Zhao et al., 2014), which had been set aside beforehand. It was too low in every case, and by 26 to 62% in the tellurides, among them MnBi₂Te₄ (Bartram et al., 2022), the only magnet or ternary, and one crystal's softer direction was threefold off (Froehlicher et al., 2017). Against breathing modes the normal stiffness was too low in 17 of 20 crystals, and most of its error is from Bi₂Te₃ and MnBi₂Te₄, whose measurements others contradict. The gap was 0.15 Å wider on average than 26 bulk crystals' (Crystallography Open Database), or 0.08 Å without the four whose outermost atoms are pnictogens. The work of separation missed its bar, and at 0.19 J/m² off in a change did no better than predicting none.", "properties": {"shear stiffness": {"bar": "met", "least_change_taken_as_resolved": "40%"}, "normal stiffness": {"bar": "missed, with an error in a change of 76% on all 20 crystals, against a bar of 28%, and 104% for predicting no change", "least_change_taken_as_resolved": "80%"}, "gap between the layers": {"bar": "missed, with an error in a change of 0.33 Å, against a bar of 0.15, and 0.64 for predicting no change", "least_change_taken_as_resolved": "0.35 Å"}}, "failed": {"work of separation": "an error in a change of 0.19 J/m², against a bar of 0.10 and 0.19 for predicting no change"}}, "no_result": "The stack is not at a minimum: its energy falls as some of its planes move.", "run_times": ["r²SCAN+rVV10 relaxation of the lattice in the DFT code, 2 runs (22 atoms): 282 to 355 s each on 16 vCPUs (AMD EPYC, Intel Xeon).", "r²SCAN+rVV10 relaxation, 3 runs (11 to 22 atoms): 19 to 76 s each on 16 vCPUs (AMD EPYC, Intel Xeon).", "r²SCAN+rVV10 single points, 19 runs (22 atoms): 66 to 1,797 s each on 16 vCPUs (AMD EPYC, Intel Xeon)."]}